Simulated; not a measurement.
{"material": "amorphous Si₃₇Se₆₃", "family": "selector and phase-change alloys", "design": {"base": "Se", "second": "Si", "second_percent": 37, "third": null, "third_percent": 0, "fourth": null, "fourth_percent": 0}, "nominal_atomic_percent": {"Se": 63.0, "Si": 37.0}, "method": "One cell of this glass, which learned potentials quenched from the melt and DFT then relaxed. One cell's values scatter about the glass's. The melts were cooled under a load, which was chosen to bring six trial glasses near their measured densities. So fast a quench leaves more disorder than a real glass has, and the composition may really crystallise or unmix. VASP then calculated the cells in r²SCAN+rVV10 at one k-point, without spin. A cell counts as relaxed if no force is over 0.15 eV/Å. A learned potential proposes how the ions follow a strain or a field, and directions in which it slides are pinned. That can leave one cell's modulus a fifth too high. The moduli are Voigt's averages, an upper bound. Neighbours are counted within 0.4 Å of the sum of their covalent radii but not across four-membered rings, and their means are over the atoms. The mean bond length averages each kind of bond's median. The formation energy is from the elements' crystals and molecules, whose runs had their own cutoff and k-meshes, with no correction. The electrons' responses are plain r²SCAN's. The spectrum is of independent electrons on a finer mesh, with the empty bands raised by HSE06's shift. Tauc's line is fitted where α is 100,000 to 400,000 per cm. The index is at 1550 nm, from that spectrum alone. The index leaves out the defects' absorption, below the Tauc gap or under 0.25 eV in r²SCAN. A nearly gapless cell's index can be a fifth from the others'.", "check_against_measurements": {"summary": "Against measurements on chalcogenide films and glasses, this method's mean error, and its root-mean-square error in a change, were: density 3% low and 4% (32 cases, and 1 with no value); Young's modulus 14% low and 20% (32 cases); index 7% high and 11% (18 cases); dielectric constant κ 4% high and 24% (8 cases, and 2 with no value); Tauc gap 22% low and 29% (27 cases). Over amorphous materials of all sorts, they were 1% high and 2% for 50 bond lengths, and 1% high and 13% for 53 coordination numbers. Between like materials the Tauc gap did no better than predicting no change. There were too few cases to judge dielectric constant κ. No formation energy or thermal conductivity was compared.", "properties": {"density": {"bar": "met", "least_change_taken_as_resolved": "10%"}, "Young's modulus": {"bar": "missed, with an error in a change of 20%, against a bar of 13% and 44% for predicting no change", "least_change_taken_as_resolved": "22%"}, "refractive index": {"bar": "missed, with an error in a change of 11%, against a bar of 3.5% and 22% for predicting no change", "least_change_taken_as_resolved": "13%"}, "mean bond length": {"bar": "missed, with an error in a change of 2.7% among films, against a bar of 2% and 22% for predicting no change", "least_change_taken_as_resolved": "4%"}, "mean coordination number": {"bar": "missed, with an error in a change of 13% (15% among films), against a bar of 10% and 69% for predicting no change", "least_change_taken_as_resolved": "17%"}}, "failed": {"Tauc gap, between like materials": "an error in a change of 29%, against a bar of 9% and 24% for predicting no change"}}, "atoms_in_the_cell": {"Se": 63, "Si": 37}, "density_g_per_cm3": 3.438, "youngs_modulus_gpa": 21.982, "mean_coordination": 2.72, "mean_bond_length_angstrom": 2.301, "formation_energy_ev_per_atom": -0.328, "static_dielectric_constant": 7.373, "refractive_index": 2.298, "tauc_gap_ev": 2.383, "bulk_modulus_gpa": 14.268, "shear_modulus_gpa": 8.841, "electronic_dielectric_constant": 5.397, "hse06_gap_between_levels_at_gamma_ev": 1.5, "failures": [], "structure_from_the_learned_potential": {"cubic_cell_side_angstrom": 14.34, "positions_angstrom": {"Se": [[2.426, 4.707, 0.018], [7.045, 2.85, 4.339], [7.654, 2.503, 11.174], [14.228, 7.989, 8.36], [6.538, 8.136, 8.025], [12.762, 9.71, 11.948], [11.352, 3.294, 12.306], [1.425, 2.747, 6.675], [12.463, 10.453, 5.924], [12.796, 13.499, 12.51], [9.421, 13.547, 10.452], [2.998, 8.458, 6.416], [3.285, 8.818, 10.153], [2.785, 5.563, 8.233], [11.411, 14.05, 6.16], [0.026, 12.978, 3.804], [11.467, 6.735, 10.748], [12.58, 11.91, 9.234], [12.261, 1.177, 9.282], [6.939, 10.358, 4.835], [1.732, 11.068, 13.031], [3.572, 13.888, 6.148], [11.966, 1.101, 1.965], [7.065, 8.95, 12.884], [10.831, 7.855, 0.469], [3.846, 2.192, 2.471], [4.297, 13.559, 13.834], [3.934, 8.189, 14.259], [12.398, 8.045, 3.572], [10.041, 10.847, 2.809], [9.515, 4.527, 9.018], [10.678, 7.476, 7.153], [8.679, 1.446, 7.28], [0.871, 6.155, 11.526], [12.751, 4.84, 1.412], [0.414, 2.22, 12.086], [5.356, 5.933, 11.619], [5.756, 3.77, 8.47], [8.511, 13.696, 4.302], [0.627, 8.012, 0.929], [5.879, 11.401, 10.003], [13.059, 11.008, 1.003], [6.937, 7.953, 1.737], [5.719, 0.146, 7.026], [9.369, 11.133, 7.549], [7.022, 11.644, 1.295], [13.609, 4.291, 9.044], [0.954, 14.291, 0.426], [0.653, 2.362, 3.131], [3.324, 6.067, 3.057], [7.182, 0.983, 0.881], [3.888, 10.574, 7.031], [2.946, 0.801, 9.473], [0.489, 13.372, 7.365], [2.686, 11.058, 2.077], [6.181, 4.458, 1.175], [4.983, 13.506, 3.358], [9.604, 5.458, 3.237], [12.286, 3.483, 5.063], [8.854, 5.673, 12.797], [6.598, 6.621, 4.922], [9.846, 11.456, 13.615], [4.142, 2.65, 11.978]], "Si": [[9.452, 4.132, 11.255], [10.348, 9.512, 6.167], [6.908, 12.236, 3.501], [7.541, 10.145, 10.969], [7.199, 0.867, 5.453], [10.411, 8.259, 9.289], [5.674, 3.873, 10.769], [2.461, 12.482, 0.335], [14.105, 0.281, 2.293], [12.73, 3.082, 2.847], [5.791, 13.535, 1.212], [4.993, 9.672, 8.82], [11.234, 10.248, 10.323], [8.179, 7.292, 3.483], [2.08, 0.662, 7.397], [2.197, 9.588, 0.368], [2.226, 2.61, 10.67], [14.098, 2.081, 5.298], [11.42, 12.005, 7.154], [9.003, 9.38, 4.248], [7.846, 2.941, 8.754], [5.354, 8.154, 3.531], [12.959, 2.736, 10.77], [12.079, 11.399, 13.306], [3.966, 4.324, 1.676], [8.074, 8.249, 9.732], [1.517, 4.688, 9.863], [11.584, 9.451, 1.929], [11.333, 6.504, 2.239], [2.525, 6.76, 0.994], [2.222, 7.784, 8.449], [6.119, 2.453, 2.259], [11.666, 13.677, 10.549], [7.386, 7.056, 11.622], [13.621, 14.156, 5.62], [13.577, 6.532, 9.969], [9.453, 11.409, 11.364]]}}, "structure_relaxed_by_dft": {"cubic_cell_side_angstrom": 14.269, "positions_angstrom": {"Se": [[2.078, 4.711, 14.214], [6.696, 2.918, 4.171], [7.64, 2.689, 12.144], [0.008, 7.812, 8.068], [6.687, 8.05, 7.85], [12.582, 9.621, 11.966], [11.448, 3.439, 12.374], [2.286, 2.29, 6.525], [12.423, 10.435, 5.869], [12.716, 13.45, 12.489], [9.341, 13.528, 10.369], [3.116, 8.107, 6.127], [3.359, 8.611, 9.868], [2.864, 5.285, 7.937], [11.506, 14.12, 6.232], [0.083, 13.155, 3.906], [11.598, 6.649, 10.601], [12.544, 11.828, 9.209], [12.17, 1.186, 9.287], [6.853, 10.358, 4.801], [1.636, 11.055, 12.933], [4.178, 13.234, 6.671], [12.032, 1.22, 1.647], [6.88, 8.995, 12.715], [10.676, 7.956, 0.534], [3.574, 2.123, 2.278], [4.218, 13.448, 13.738], [3.737, 8.111, 14.191], [12.256, 8.09, 3.606], [9.951, 10.942, 2.861], [9.418, 4.208, 9.197], [10.617, 7.451, 7.087], [8.763, 2.173, 6.67], [1.042, 5.978, 11.189], [12.587, 4.896, 1.433], [0.474, 2.131, 12.008], [5.375, 5.856, 11.671], [5.9, 3.393, 8.854], [8.477, 13.714, 4.191], [0.405, 8.062, 0.861], [5.859, 11.319, 9.701], [12.915, 11.107, 1.06], [6.909, 8.102, 1.628], [6.1, 0.258, 7.15], [9.363, 11.167, 7.473], [6.883, 11.631, 1.301], [13.619, 4.087, 8.851], [0.925, 0.013, 0.457], [0.497, 2.566, 3.347], [2.962, 5.977, 3.021], [7.019, 0.985, 0.884], [3.859, 10.307, 6.698], [3.162, 0.488, 9.718], [0.69, 13.229, 7.398], [2.544, 11.015, 2.067], [5.825, 4.488, 1.029], [4.825, 13.444, 3.419], [9.438, 5.52, 3.242], [11.491, 3.244, 4.84], [9.071, 5.968, 12.69], [6.387, 6.762, 4.752], [9.689, 11.405, 13.511], [4.038, 2.737, 12.218]], "Si": [[9.353, 4.058, 11.414], [10.318, 9.51, 6.122], [6.828, 12.286, 3.491], [7.459, 10.1, 10.79], [7.296, 1.056, 5.362], [10.43, 8.151, 9.248], [5.841, 3.681, 11.054], [2.343, 12.465, 0.34], [14.072, 0.514, 2.379], [12.46, 3.103, 2.921], [5.617, 13.504, 1.246], [5.017, 9.527, 8.54], [11.17, 10.197, 10.261], [8.072, 7.342, 3.387], [2.513, 0.34, 7.521], [2.052, 9.571, 0.345], [2.385, 2.401, 10.663], [14.162, 2.542, 5.724], [11.437, 12.052, 7.089], [8.928, 9.399, 4.219], [8.023, 2.161, 8.98], [5.317, 8.394, 3.371], [12.918, 2.736, 10.78], [11.943, 11.391, 13.268], [3.621, 4.286, 1.583], [8.056, 8.14, 9.685], [1.632, 4.381, 9.591], [11.469, 9.521, 1.979], [11.212, 6.514, 2.251], [2.238, 6.721, 0.97], [2.321, 7.496, 8.172], [5.832, 2.482, 2.118], [11.601, 13.616, 10.512], [7.333, 7.001, 11.604], [13.804, 0.133, 5.784], [13.64, 6.369, 9.677], [9.361, 11.394, 11.245]]}}, "run_times": ["melt and quench on a learned NEP in LAMMPS, and an anneal on PET-MAD-S 1.6, 6 runs (100 atoms): 943 to 1,145 s each on 4 vCPUs (AMD EPYC).", "r²SCAN+rVV10 relaxation in VASP, 6 runs (100 atoms): 850 to 2,747 s each on 16 vCPUs (AMD EPYC, Intel Xeon).", "r²SCAN response to a field in VASP, 4 runs (100 atoms): 1,363 to 1,829 s each on 16 vCPUs (AMD EPYC, Intel Xeon).", "r²SCAN+rVV10 force constants in VASP, 4 runs (100 atoms): 411 to 628 s each on 16 vCPUs (AMD EPYC).", "r²SCAN+rVV10 elastic constants in VASP, 6 runs (100 atoms): 786 to 1,444 s each on 16 vCPUs (AMD EPYC, Intel Xeon).", "HSE06 levels in VASP, 4 runs (100 atoms): 146 to 192 s each on 16 vCPUs (AMD EPYC, Intel Xeon).", "r²SCAN optical spectrum in VASP, 4 runs (100 atoms): 382 to 732 s each on 16 vCPUs (AMD EPYC, Intel Xeon)."]}